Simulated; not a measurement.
{"formula": "Cs4RbBr5", "space_group": "I4/mmm", "property": "spin–orbit splittings at the band edges", "method": {"name": "r²SCAN with spin–orbit coupling", "program": "dft", "known_error": "In our tests on 11 semiconductors with no atom heavier than tellurium, r²SCAN's split-off energies were typically 5% under the measured ones (in Carrier and Wei, arXiv:cond-mat/0403409), while its gaps are usually too narrow, and its spin splittings have had only one test against measurement (Sakano et al., arXiv:1205.3005)."}, "notes": ["The bands, and so the gap, were made self-consistent with spin–orbit coupling, with no atom moved.", "The crystal has an inversion, which with time reversal keeps every level twofold, so no band's spins are split.", "Coordinates of k are in the reciprocal axes of the conventional cell.", "The remaining notes are on the crystal's structure and ground state.", "The gap of a halide in r²SCAN+rVV10 is typically 25 to 35% too narrow, by our tests."], "values": {"r²SCAN_gap_without_the_coupling_eV": 4.96, "r²SCAN_gap_with_the_coupling_eV": 4.79, "valence_top_at": "zone-boundary point k = (0, 0, 1)", "conduction_bottom_at": "Γ", "valence_spin_splitting_meV": 0, "valence_spin_splitting_coefficient_α_eV_Å": 0, "conduction_spin_splitting_meV": 0, "conduction_spin_splitting_coefficient_α_eV_Å": 0}, "structure": {"cell": {"a": 5.064, "c": 35.738}, "sites": [["Cs", "4e", 0, 0, 0.1987], ["Cs", "4e", 0, 0, 0.4008], ["Rb", "2a", 0, 0, 0], ["Br", "2b", 0, 0, 0.5], ["Br", "4e", 0, 0, 0.0967], ["Br", "4e", 0, 0, 0.2997]], "relaxed_in": "r²SCAN+rVV10", "starting_structure": "a calculated one from the Alexandria database"}, "ground_state": {"method": "r²SCAN+rVV10", "program": "dft", "energy_above_hull_meV_per_atom": 40, "magnetic_order": "none"}, "notes_on_the_results": {"notes": ["Without the coupling, neither edge is a threefold level that lies clear of the other bands, so no split-off energy is given."]}, "run_times": {"this_property": ["r²SCAN single point, 2 runs (10 atoms): 10 s (25 k-points) and 17 s (128 k-points) on 4 vCPUs (Intel Xeon).", "r²SCAN single point with band energies, 2 runs (10 atoms, 25 k-points): 13 s (bands at 3 k-points) and 22 s (bands at 29 k-points) on 4 vCPUs (Intel Xeon).", "r²SCAN+SOC single point with band energies (10 atoms, 25 k-points, with a search for the band edges over many further k-points): 11 s on 16 vCPUs (Intel Xeon).", "Together these used 7.1 vCPU-minutes."]}}